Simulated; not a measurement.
{"formula": "K2NiSe2", "space_group": "Immm", "property": "relaxed structure and formation energy", "method": {"name": "r²SCAN+rVV10", "program": "dft"}, "notes": ["A learned potential took the relaxation's first steps, and DFT finished it. No distortion of lower symmetry was looked for, except any that an order of spins or orbitals brings, so the crystal may be unstable against one.", "The hull is built from a list of measured and predicted phases of these elements, in the same method. Most of those were relaxed by a learned potential and then loosely by DFT, which in a few left the potential's cell as it was.", "In our tests the cohesive energies of 22 transition metals missed by 0.4 eV per atom on average, and a compound carries its elements' errors in proportion.", "The formation energy is relative to bcc K, ferromagnetic fcc Ni and trigonal Se."], "caution": "Some of these results are doubtful; see the notes after them.", "values": {"formation_energy_eV_per_atom": -0.966, "energy_above_hull_meV_per_atom": 0, "cohesive_energy_eV_per_atom": 3.4, "band_gap_eV": 0.74, "gap_is_direct": false, "least_direct_gap_eV": 1.09, "density_g_per_cm3": 3.91, "volume_Å3_per_atom": 25.04, "magnetic_order": "none", "dimensions_of_bonding": 3, "is_polar": false, "nearest_neighbours_Å": {"Ni–Se": 2.36, "K–Se": 3.32}, "neighbours": {"K": "6 Se (2 at 3.32 and 4 at 3.34 Å)", "Ni": "4 Se at 2.36 Å [NiSe₄ square, angles 82 to 98°]", "Se": "2 Ni at 2.36 Å (98° apart) and 6 K (2 at 3.32 and 4 at 3.34 Å)"}, "shortest_distances_of_other_pairs_Å": {"K–Ni": 3.43, "K–K": 3.56, "Ni–Ni": 3.56}, "lowest_mixture_of_other_formulas": [{"formula": "K2Ni3Se4", "space_group": "Fddd", "share_of_atoms": 0.6, "formation_energy_eV_per_atom": -0.733, "structure_is_from": "the Materials Project"}, {"formula": "K2Se", "space_group": "Fm-3m", "share_of_atoms": 0.4, "formation_energy_eV_per_atom": -1.292, "structure_is_from": "the Materials Project"}], "energy_above_that_mixture_meV_per_atom": -10}, "structure": {"cell": {"a": 3.559, "b": 7.327, "c": 9.603}, "sites": [["K", "4i", 0, 0, 0.3056], ["Ni", "2b", 0, 0.5, 0.5], ["Se", "4g", 0, 0.2109, 0]], "relaxed_in": "r²SCAN+rVV10", "before_relaxation": {"source": "a calculated one from the Alexandria database", "space_group": "Immm", "cell": {"a": 3.624, "b": 7.403, "c": 9.863}, "sites": [["K", "4i", 0, 0, 0.3042], ["Ni", "2b", 0, 0.5, 0.5], ["Se", "4g", 0, 0.2083, 0]]}}, "notes_on_the_results": {"notes": ["Through its 4 Se, Ni shares edges with 2 Ni. That count leaves out K.", "Learned potentials relaxed some other structures of this formula and put them higher, and DFT didn't calculate them, so one may still be lower. The nearest is in space group Ibam, and is estimated to lie about 50 meV per atom higher.", "The relaxed crystal is itself among the listed phases, one built by analogy with a form of K₂PdSe₂.", "No lower state came from starting with parallel spins.", "The band gap is indirect, from the zone-boundary point k = (0, 0, 1) to a point near k = (0.26, 0.5, 0). The least direct gap lies at a point near k = (0.24, 0.51, 0.03). Here k is in the reciprocal axes of the conventional cell.", "At its size, the gap in r²SCAN+rVV10 is typically 20 to 40% too narrow, by our tests, and can be under half the real one."], "on_the_method": {"known_error": "On compounds with a large volume per atom in our tests, it missed measured formation enthalpies by 0.06 eV per atom and volumes by 1.7% on average. Its competing phases and elements may have used any of our builds. Put on one zero, their energies agreed within 0.13 meV per atom in nine of ten, but about one magnetic run in fifty ended in another state."}}, "run_times": {"relaxation_and_ground_state": ["The learned potential PET-OMat, first guess at the structure, which DFT may not use (5 atoms): 9 s on 4 vCPUs (Intel Xeon).", "r²SCAN+rVV10 single point, 5 runs (5 atoms): from 5 s (96 k-points, light settings) to 9 s (384 k-points) on 4 vCPUs (AMD EPYC), summing to 36 s.", "r²SCAN+rVV10 relaxation (5 atoms, 135 k-points, 5 steps): 11 s on 4 vCPUs (AMD EPYC).", "r²SCAN+rVV10 single point with band energies, 3 runs (5 atoms, 288 k-points): from 9 s (bands at 30 k-points) to 15 s (bands at 167 k-points) on 4 vCPUs (AMD EPYC), summing to 34 s.", "Together these used 6.0 vCPU-minutes."]}}